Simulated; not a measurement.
{"material": "amorphous As₃₇Te₆₃", "family": "selector and phase-change alloys", "design": {"base": "Te", "second": "As", "second_percent": 37, "third": null, "third_percent": 0, "fourth": null, "fourth_percent": 0}, "nominal_atomic_percent": {"As": 37.0, "Te": 63.0}, "method": "One cell of this glass, which learned potentials quenched from the melt and DFT then relaxed. One cell's values scatter about the glass's. The melts were cooled under a load, which was chosen to bring six trial glasses near their measured densities. So fast a quench leaves more disorder than a real glass has, and the composition may really crystallise or unmix. VASP then calculated the cells in r²SCAN+rVV10 at one k-point, without spin. A cell counts as relaxed if no force is over 0.15 eV/Å. A learned potential proposes how the ions follow a strain or a field, and directions in which it slides are pinned. That can leave one cell's modulus a fifth too high. The moduli are Voigt's averages, an upper bound. Neighbours are counted within 0.4 Å of the sum of their covalent radii but not across four-membered rings, and their means are over the atoms. The mean bond length averages each kind of bond's median. The formation energy is from the elements' crystals and molecules, whose runs had their own cutoff and k-meshes, with no correction. The electrons' responses are plain r²SCAN's. The spectrum is of independent electrons on a finer mesh, with the empty bands raised by HSE06's shift. Tauc's line is fitted where α is 100,000 to 400,000 per cm. The index is at 1550 nm, from that spectrum alone. The index leaves out the defects' absorption, below the Tauc gap or under 0.25 eV in r²SCAN. A nearly gapless cell's index can be a fifth from the others'.", "check_against_measurements": {"summary": "Against measurements on chalcogenide films and glasses, this method's mean error, and its root-mean-square error in a change, were: density 3% low and 4% (32 cases, and 1 with no value); Young's modulus 14% low and 20% (32 cases); index 7% high and 11% (18 cases); dielectric constant κ 4% high and 24% (8 cases, and 2 with no value); Tauc gap 22% low and 29% (27 cases). Over amorphous materials of all sorts, they were 1% high and 2% for 50 bond lengths, and 1% high and 13% for 53 coordination numbers. Between like materials the Tauc gap did no better than predicting no change. There were too few cases to judge dielectric constant κ. No formation energy or thermal conductivity was compared.", "properties": {"density": {"bar": "met", "least_change_taken_as_resolved": "10%"}, "Young's modulus": {"bar": "missed, with an error in a change of 20%, against a bar of 13% and 44% for predicting no change", "least_change_taken_as_resolved": "22%"}, "refractive index": {"bar": "missed, with an error in a change of 11%, against a bar of 3.5% and 22% for predicting no change", "least_change_taken_as_resolved": "13%"}, "mean bond length": {"bar": "missed, with an error in a change of 2.7% among films, against a bar of 2% and 22% for predicting no change", "least_change_taken_as_resolved": "4%"}, "mean coordination number": {"bar": "missed, with an error in a change of 13% (15% among films), against a bar of 10% and 69% for predicting no change", "least_change_taken_as_resolved": "17%"}}, "failed": {"Tauc gap, between like materials": "an error in a change of 29%, against a bar of 9% and 24% for predicting no change"}}, "atoms_in_the_cell": {"As": 38, "Te": 64}, "density_g_per_cm3": 5.348, "youngs_modulus_gpa": 19.408, "mean_coordination": 2.49, "mean_bond_length_angstrom": 2.673, "formation_energy_ev_per_atom": 0.122, "refractive_index": 4.626, "tauc_gap_ev": 0.451, "bulk_modulus_gpa": 15.593, "shear_modulus_gpa": 7.508, "hse06_gap_between_levels_at_gamma_ev": 0.39, "failures": ["It gave no response to a field. Its gap in r²SCAN is under 0.25 eV, which is too narrow for a finite field."], "structure_from_the_learned_potential": {"cubic_cell_side_angstrom": 14.897, "positions_angstrom": {"As": [[5.396, 0.072, 1.358], [14.552, 7.463, 14.594], [0.791, 3.783, 7.291], [5.876, 6.861, 6.478], [0.074, 7.588, 6.701], [12.423, 5.125, 8.444], [2.031, 0.279, 13.689], [6.961, 4.815, 1.695], [12.895, 1.538, 9.165], [10.778, 4.532, 12.278], [4.863, 3.512, 2.25], [11.5, 14.693, 5.117], [10.919, 13.077, 13.116], [7.592, 7.196, 4.677], [1.594, 9.242, 5.652], [8.318, 10.193, 3.842], [13.647, 0.411, 1.889], [11.439, 1.11, 1.005], [8.487, 12.541, 13.364], [1.827, 1.461, 10.042], [1.78, 6.816, 13.472], [5.713, 9.294, 6.993], [14.022, 1.922, 3.816], [9.364, 0.581, 4.183], [12.679, 13.516, 3.257], [5.608, 13.026, 2.868], [8.398, 11.742, 11.025], [12.82, 8.652, 6.001], [5.147, 8.838, 9.381], [14.86, 5.513, 8.819], [5.669, 11.165, 1.251], [7.761, 0.309, 0.683], [7.275, 14.657, 13.191], [1.66, 9.2, 3.134], [5.776, 7.441, 2.988], [2.774, 8.974, 12.678], [4.089, 6.812, 4.703], [10.429, 1.356, 9.825]], "Te": [[7.964, 12.514, 5.119], [4.953, 11.072, 10.775], [14.14, 4.706, 14.673], [2.767, 7.665, 9.301], [0.467, 5.429, 5.235], [8.254, 10.717, 1.265], [10.983, 10.267, 3.698], [9.49, 3.912, 9.352], [14.787, 10.556, 14.806], [3.209, 1.196, 7.74], [13.928, 13.503, 11.839], [10.899, 8.046, 2.007], [2.648, 10.608, 14.736], [8.088, 2.944, 0.085], [5.538, 12.595, 8.522], [0.568, 6.977, 2.25], [1.103, 3.191, 2.764], [11.158, 6.469, 6.059], [9.178, 1.897, 6.504], [6.941, 7.369, 10.744], [13.69, 4.119, 10.735], [12.531, 6.412, 3.562], [10.707, 12.93, 10.467], [14.134, 7.496, 11.531], [10.712, 1.804, 12.407], [3.198, 13.251, 7.215], [13.374, 14.102, 7.699], [14.567, 1.082, 12.83], [14.761, 10.181, 11.396], [2.224, 0.348, 2.72], [5.247, 2.712, 13.926], [2.37, 2.883, 13.852], [5.221, 13.081, 13.768], [2.927, 3.761, 10.847], [8.267, 9.683, 7.54], [7.155, 3.368, 10.77], [1.46, 10.098, 9.068], [8.58, 5.714, 13.047], [6.478, 1.334, 7.117], [5.218, 5.638, 13.676], [14.704, 11.157, 5.843], [4.397, 4.218, 4.76], [12.605, 2.849, 6.937], [5.14, 9.868, 3.707], [8.14, 4.695, 4.051], [3.371, 4.321, 8.035], [6.01, 1.537, 3.537], [3.04, 12.504, 3.038], [11.438, 10.533, 13.504], [11.642, 7.598, 10.0], [6.788, 0.797, 9.814], [14.557, 10.892, 2.865], [0.513, 14.783, 4.899], [9.185, 9.459, 12.11], [0.533, 13.433, 9.475], [5.351, 8.668, 13.219], [10.603, 13.553, 1.586], [3.264, 14.631, 11.437], [11.422, 4.971, 14.827], [8.68, 7.039, 8.4], [10.6, 2.6, 3.025], [3.238, 6.239, 0.737], [10.524, 12.56, 6.322], [12.131, 9.742, 8.371]]}}, "structure_relaxed_by_dft": {"cubic_cell_side_angstrom": 15.066, "positions_angstrom": {"As": [[5.598, 15.049, 0.997], [14.696, 7.63, 14.623], [0.733, 3.873, 7.393], [6.15, 6.712, 6.664], [0.248, 7.912, 6.826], [12.546, 5.418, 8.582], [2.149, 0.043, 13.646], [7.01, 4.939, 1.653], [13.25, 1.887, 9.208], [10.89, 4.915, 12.219], [4.895, 3.58, 2.105], [11.471, 14.879, 5.125], [11.04, 12.852, 13.264], [7.796, 7.193, 4.795], [1.772, 9.395, 5.541], [8.398, 10.298, 4.156], [13.918, 0.278, 2.107], [11.8, 0.928, 0.943], [8.568, 12.492, 13.741], [1.801, 1.377, 9.969], [1.886, 7.106, 13.676], [5.941, 9.168, 7.098], [13.879, 1.798, 4.065], [9.355, 0.445, 3.995], [12.795, 13.552, 3.416], [5.722, 13.235, 2.726], [8.386, 11.216, 11.611], [13.099, 8.97, 6.241], [5.289, 8.776, 9.457], [14.992, 5.698, 8.867], [5.723, 11.111, 1.432], [7.969, 0.194, 0.392], [7.547, 14.632, 13.076], [1.641, 9.304, 2.988], [5.865, 7.48, 3.213], [2.7, 9.404, 13.04], [4.26, 6.753, 4.984], [10.94, 1.46, 10.134]], "Te": [[7.977, 12.611, 5.399], [4.811, 11.155, 10.505], [14.183, 5.058, 14.653], [2.975, 7.54, 9.338], [0.618, 5.335, 5.2], [8.349, 10.866, 1.6], [11.05, 10.497, 4.054], [9.542, 3.551, 9.293], [14.862, 11.37, 14.792], [3.206, 1.133, 7.688], [13.64, 13.947, 11.694], [11.049, 8.297, 2.288], [2.589, 11.165, 14.982], [8.153, 2.98, 0.103], [5.375, 12.531, 8.192], [0.495, 7.091, 2.26], [0.764, 3.33, 3.232], [11.444, 6.807, 6.347], [9.092, 1.81, 6.295], [7.21, 7.128, 10.986], [13.973, 4.157, 10.767], [12.87, 6.747, 3.651], [10.547, 12.43, 10.709], [14.565, 8.07, 11.714], [11.209, 2.313, 12.608], [2.912, 13.331, 7.236], [13.263, 14.366, 7.63], [14.85, 1.043, 13.002], [14.663, 10.9, 11.99], [2.6, 0.72, 3.517], [5.368, 2.85, 14.135], [2.436, 2.679, 13.812], [5.402, 13.236, 13.662], [3.024, 3.571, 10.871], [8.428, 9.68, 7.83], [7.318, 2.895, 10.804], [1.054, 9.49, 8.786], [8.455, 5.461, 13.102], [6.414, 1.272, 7.009], [5.177, 6.014, 13.729], [0.086, 11.434, 5.669], [4.527, 4.156, 4.733], [12.553, 3.237, 7.058], [5.183, 9.994, 3.792], [8.233, 4.71, 3.952], [3.316, 4.253, 8.042], [6.129, 1.54, 3.214], [3.169, 13.051, 3.213], [11.431, 10.414, 14.166], [12.025, 8.122, 10.393], [6.888, 0.433, 9.591], [14.635, 10.938, 2.906], [0.375, 15.007, 5.194], [9.271, 9.092, 12.885], [0.211, 13.538, 9.374], [5.244, 8.958, 13.314], [10.855, 13.621, 1.562], [3.211, 14.63, 11.319], [11.461, 5.489, 14.731], [9.091, 7.138, 8.719], [10.667, 2.439, 2.837], [3.239, 6.414, 0.742], [10.542, 12.877, 6.573], [12.437, 10.133, 8.548]]}}, "run_times": ["melt and quench on a learned NEP in LAMMPS, and an anneal on PET-MAD-S 1.6, 6 runs (98 to 102 atoms): 731 to 1,128 s each on 4 vCPUs (AMD EPYC, Intel Xeon).", "r²SCAN+rVV10 relaxation in VASP, 6 runs (98 to 102 atoms): 862 to 3,211 s each on 16 vCPUs (AMD EPYC, Intel Xeon).", "r²SCAN response to a field in VASP, 2 runs (98 to 102 atoms): 2,784 to 3,278 s each on 16 vCPUs (AMD EPYC, Intel Xeon).", "r²SCAN+rVV10 force constants in VASP, 2 runs (98 to 102 atoms): 798 to 1,027 s each on 16 vCPUs (AMD EPYC).", "r²SCAN+rVV10 elastic constants in VASP, 6 runs (98 to 102 atoms): 836 to 1,924 s each on 16 vCPUs (AMD EPYC, Intel Xeon).", "HSE06 levels in VASP, 4 runs (98 to 102 atoms): 221 to 502 s each on 16 vCPUs (AMD EPYC).", "r²SCAN optical spectrum in VASP, 4 runs (98 to 102 atoms): 489 to 907 s each on 16 vCPUs (AMD EPYC, Intel Xeon).", "r²SCAN response to a field in VASP, with no result, 2 runs: 191 to 6,419 s each on 16 vCPUs (AMD EPYC)."]}